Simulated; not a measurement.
{"material": "amorphous Ge₁₉Te₅₄Se₂₇", "family": "selector and phase-change alloys", "design": {"base": "Te", "second": "Ge", "second_percent": 19, "third": "Se", "third_percent": 27, "fourth": null, "fourth_percent": 0}, "nominal_atomic_percent": {"Ge": 19.0, "Se": 27.0, "Te": 54.0}, "method": "One cell of this glass, which learned potentials quenched from the melt and DFT then relaxed. One cell's values scatter about the glass's. The melts were cooled under a load, which was chosen to bring six trial glasses near their measured densities. So fast a quench leaves more disorder than a real glass has, and the composition may really crystallise or unmix. VASP then calculated the cells in r²SCAN+rVV10 at one k-point, without spin. A cell counts as relaxed if no force is over 0.15 eV/Å. A learned potential proposes how the ions follow a strain or a field, and directions in which it slides are pinned. That can leave one cell's modulus a fifth too high. The moduli are Voigt's averages, an upper bound. Neighbours are counted within 0.4 Å of the sum of their covalent radii but not across four-membered rings, and their means are over the atoms. The mean bond length averages each kind of bond's median. The formation energy is from the elements' crystals and molecules, whose runs had their own cutoff and k-meshes, with no correction. The electrons' responses are plain r²SCAN's. The spectrum is of independent electrons on a finer mesh, with the empty bands raised by HSE06's shift. Tauc's line is fitted where α is 100,000 to 400,000 per cm. The index is at 1550 nm, from that spectrum alone. The index leaves out the defects' absorption, below the Tauc gap or under 0.25 eV in r²SCAN. A nearly gapless cell's index can be a fifth from the others'.", "check_against_measurements": {"summary": "Against measurements on chalcogenide films and glasses, this method's mean error, and its root-mean-square error in a change, were: density 3% low and 4% (32 cases, and 1 with no value); Young's modulus 14% low and 20% (32 cases); index 7% high and 11% (18 cases); dielectric constant κ 4% high and 24% (8 cases, and 2 with no value); Tauc gap 22% low and 29% (27 cases). Over amorphous materials of all sorts, they were 1% high and 2% for 50 bond lengths, and 1% high and 13% for 53 coordination numbers. Between like materials the Tauc gap did no better than predicting no change. There were too few cases to judge dielectric constant κ. No formation energy or thermal conductivity was compared.", "properties": {"density": {"bar": "met", "least_change_taken_as_resolved": "10%"}, "Young's modulus": {"bar": "missed, with an error in a change of 20%, against a bar of 13% and 44% for predicting no change", "least_change_taken_as_resolved": "22%"}, "refractive index": {"bar": "missed, with an error in a change of 11%, against a bar of 3.5% and 22% for predicting no change", "least_change_taken_as_resolved": "13%"}, "mean bond length": {"bar": "missed, with an error in a change of 2.7% among films, against a bar of 2% and 22% for predicting no change", "least_change_taken_as_resolved": "4%"}, "mean coordination number": {"bar": "missed, with an error in a change of 13% (15% among films), against a bar of 10% and 69% for predicting no change", "least_change_taken_as_resolved": "17%"}}, "failed": {"Tauc gap, between like materials": "an error in a change of 29%, against a bar of 9% and 24% for predicting no change"}}, "atoms_in_the_cell": {"Ge": 19, "Se": 27, "Te": 54}, "density_g_per_cm3": 5.06, "youngs_modulus_gpa": 18.732, "mean_coordination": 2.46, "mean_bond_length_angstrom": 2.581, "formation_energy_ev_per_atom": -0.018, "static_dielectric_constant": 17.574, "refractive_index": 3.483, "tauc_gap_ev": 1.012, "bulk_modulus_gpa": 13.957, "shear_modulus_gpa": 7.338, "electronic_dielectric_constant": 10.999, "hse06_gap_between_levels_at_gamma_ev": 1.202, "failures": [], "structure_from_the_learned_potential": {"cubic_cell_side_angstrom": 14.953, "positions_angstrom": {"Ge": [[12.305, 2.575, 2.466], [6.246, 3.568, 2.845], [11.903, 3.395, 10.289], [9.689, 3.966, 0.041], [1.492, 12.436, 8.377], [2.297, 6.722, 7.223], [1.881, 1.055, 14.622], [14.018, 7.59, 5.404], [14.372, 14.182, 1.855], [0.12, 1.486, 4.753], [14.245, 2.145, 12.401], [10.246, 11.35, 13.118], [12.552, 11.202, 0.935], [2.238, 8.817, 4.015], [6.123, 11.294, 12.856], [13.978, 13.72, 6.839], [8.08, 14.353, 12.279], [13.036, 8.654, 13.628], [13.194, 14.569, 9.979]], "Se": [[0.261, 11.026, 9.849], [11.544, 12.815, 14.473], [12.141, 3.198, 12.612], [13.054, 0.474, 5.521], [5.856, 13.636, 12.635], [9.845, 4.56, 10.03], [11.961, 4.384, 1.016], [8.016, 1.412, 11.011], [9.074, 0.24, 14.206], [14.307, 3.327, 3.466], [0.503, 5.778, 5.974], [0.183, 2.697, 14.52], [14.411, 10.136, 14.851], [0.425, 14.736, 8.565], [11.706, 1.316, 9.173], [11.829, 7.519, 0.424], [13.958, 14.724, 12.213], [13.488, 12.209, 2.847], [12.452, 0.521, 1.266], [14.854, 9.027, 3.698], [10.353, 2.309, 3.868], [2.02, 6.484, 9.573], [11.661, 9.741, 12.0], [5.977, 10.485, 10.597], [4.149, 5.26, 6.775], [8.264, 4.854, 2.116], [1.126, 14.761, 3.4]], "Te": [[7.778, 12.365, 7.848], [8.123, 10.359, 14.297], [1.986, 2.695, 6.045], [0.802, 6.109, 1.201], [0.711, 3.038, 10.404], [7.462, 10.311, 4.242], [7.023, 5.499, 12.643], [5.533, 0.445, 5.084], [9.909, 7.48, 4.627], [10.885, 3.393, 6.142], [11.281, 11.181, 5.726], [6.169, 0.939, 9.29], [3.058, 6.687, 2.644], [5.767, 11.657, 6.062], [2.946, 0.903, 12.253], [4.012, 12.621, 8.693], [4.836, 3.368, 9.54], [7.005, 7.99, 6.554], [3.703, 8.387, 10.263], [4.495, 3.249, 12.303], [6.72, 6.576, 9.745], [5.314, 10.394, 1.69], [4.56, 3.785, 0.606], [9.38, 10.115, 7.881], [1.688, 7.237, 13.778], [1.001, 13.556, 14.86], [8.004, 8.852, 10.591], [6.923, 1.818, 14.507], [10.769, 6.801, 10.96], [5.411, 6.412, 4.861], [2.901, 9.128, 6.537], [8.757, 1.986, 7.522], [5.674, 7.057, 14.496], [11.428, 7.173, 8.09], [10.616, 9.597, 1.675], [9.62, 6.498, 13.862], [13.808, 4.768, 9.22], [12.249, 6.209, 4.031], [3.947, 10.735, 14.146], [2.018, 10.248, 11.529], [3.418, 0.384, 6.911], [14.332, 6.822, 12.339], [13.412, 9.013, 7.501], [0.58, 11.835, 5.999], [7.322, 7.238, 1.886], [12.104, 12.722, 8.317], [3.204, 1.688, 1.808], [6.794, 2.858, 5.679], [3.139, 11.148, 3.165], [8.866, 5.527, 6.364], [7.476, 1.302, 2.191], [9.654, 12.723, 11.018], [9.955, 13.397, 4.767], [8.868, 12.211, 2.549]]}}, "structure_relaxed_by_dft": {"cubic_cell_side_angstrom": 15.058, "positions_angstrom": {"Ge": [[12.386, 2.633, 2.529], [6.372, 3.564, 2.964], [12.076, 3.366, 10.383], [9.796, 4.002, 0.148], [1.518, 12.517, 8.466], [2.293, 6.796, 7.247], [1.845, 1.007, 14.818], [14.136, 7.628, 5.512], [14.388, 14.273, 1.955], [0.078, 1.477, 4.821], [14.332, 2.079, 12.597], [10.262, 11.471, 13.225], [12.607, 11.253, 0.896], [2.206, 8.856, 3.988], [6.185, 11.404, 12.9], [14.065, 13.855, 6.939], [8.107, 14.535, 12.327], [13.049, 8.69, 13.684], [13.401, 14.731, 10.044]], "Se": [[0.301, 11.169, 10.011], [11.572, 12.909, 14.6], [12.257, 3.181, 12.724], [13.114, 0.58, 5.716], [5.901, 13.762, 12.75], [10.042, 4.562, 10.082], [12.14, 4.369, 0.973], [8.111, 1.33, 10.825], [9.2, 0.375, 14.167], [14.426, 3.317, 3.503], [0.521, 5.8, 6.006], [0.094, 2.597, 14.766], [14.443, 10.11, 14.956], [0.475, 14.876, 8.623], [11.771, 1.263, 9.332], [11.87, 7.555, 0.412], [14.095, 14.74, 12.303], [13.598, 12.197, 2.814], [12.371, 0.433, 1.586], [14.905, 9.025, 3.734], [10.395, 2.66, 3.912], [1.951, 6.611, 9.596], [11.666, 9.855, 12.113], [6.125, 10.532, 10.655], [4.162, 5.338, 6.824], [8.289, 5.015, 2.201], [1.015, 14.751, 3.55]], "Te": [[7.73, 12.593, 7.663], [8.14, 10.463, 14.401], [2.005, 2.657, 6.063], [0.792, 5.997, 1.21], [0.811, 2.963, 10.677], [7.617, 10.464, 4.084], [7.185, 5.328, 12.74], [5.689, 0.594, 5.02], [9.986, 7.543, 4.73], [11.045, 3.616, 6.236], [11.38, 11.329, 5.782], [6.146, 0.922, 9.235], [3.012, 6.695, 2.624], [5.836, 11.794, 5.752], [2.836, 0.891, 12.384], [4.033, 12.589, 8.617], [4.768, 3.287, 9.677], [6.985, 8.058, 6.504], [3.717, 8.391, 10.267], [4.524, 3.147, 12.432], [6.837, 6.52, 10.184], [5.261, 10.536, 1.615], [4.593, 3.625, 0.67], [9.365, 10.395, 7.798], [1.528, 7.308, 13.908], [0.882, 13.647, 15.034], [8.147, 8.902, 10.684], [6.991, 1.946, 14.656], [10.961, 6.856, 10.827], [5.353, 6.5, 4.879], [2.895, 9.201, 6.515], [9.051, 2.046, 7.467], [5.579, 6.72, 14.597], [11.309, 7.548, 8.052], [10.653, 9.685, 1.667], [9.816, 6.503, 14.019], [14.03, 4.655, 9.335], [12.327, 6.28, 4.158], [3.982, 10.756, 14.152], [2.106, 10.249, 11.563], [3.537, 0.394, 6.791], [14.339, 6.843, 12.401], [13.586, 9.11, 7.577], [0.54, 11.939, 6.082], [7.215, 7.309, 1.702], [12.233, 12.877, 8.522], [3.324, 1.434, 1.828], [6.95, 2.96, 5.765], [3.07, 11.208, 3.122], [8.83, 5.806, 6.616], [7.832, 1.434, 2.185], [9.627, 12.798, 11.12], [10.181, 13.528, 4.694], [9.045, 12.327, 2.464]]}}, "run_times": ["melt and quench on a learned NEP in LAMMPS, and an anneal on PET-MAD-S 1.6, 6 runs (100 atoms): 965 to 1,364 s each on 4 vCPUs (AMD EPYC).", "r²SCAN+rVV10 relaxation in VASP, 6 runs (100 atoms): 583 to 2,249 s each on 16 vCPUs (AMD EPYC, Intel Xeon).", "r²SCAN response to a field in VASP, 2 runs (100 atoms): 1,585 to 3,193 s each on 16 vCPUs (AMD EPYC, Intel Xeon).", "r²SCAN+rVV10 force constants in VASP, 2 runs (100 atoms): 542 to 1,004 s each on 16 vCPUs (AMD EPYC).", "r²SCAN+rVV10 elastic constants in VASP, 6 runs (100 atoms): 1,296 to 2,057 s each on 16 vCPUs (AMD EPYC, Intel Xeon).", "HSE06 levels in VASP, 4 runs (100 atoms): 215 to 341 s each on 16 vCPUs (AMD EPYC).", "r²SCAN optical spectrum in VASP, 4 runs (100 atoms): 433 to 710 s each on 16 vCPUs (AMD EPYC, Intel Xeon).", "r²SCAN response to a field in VASP, with no result, 2 runs: 101 to 5,140 s each on 16 vCPUs (Intel Xeon)."]}